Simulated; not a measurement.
{"formula": "Mn4Fe8GeSi3", "space_group": "R-3m", "property": "altermagnetism and spin splitting", "method": {"name": "r²SCAN", "program": "dft", "known_error": "Its classing of a given order agreed with a second analysis for all 137 antiferromagnets in our tests, so it is as sure as the calculated order and structure."}, "notes": ["The remaining notes are on the crystal's structure and ground state.", "r²SCAN puts the magnetic metals Cr, Fe and Co too low in energy beside many of their compounds, so one that has been made can seem unstable, most of all where that element is among its competing phases.", "r²SCAN can give a metal moments that are too large, or that the real one lacks, and can choose the wrong order."], "structure": {"cell": {"a": 3.95, "c": 38.967}, "sites": [["Mn", "6c", 0, 0, 0.1255], ["Mn", "6c", 0, 0, 0.3759], ["Fe", "6c", 0, 0, 0.0648], ["Fe", "6c", 0, 0, 0.1868], ["Fe", "6c", 0, 0, 0.3125], ["Fe", "6c", 0, 0, 0.4374], ["Ge", "3a", 0, 0, 0], ["Si", "3b", 0, 0, 0.5], ["Si", "6c", 0, 0, 0.2495]], "relaxed_in": "r²SCAN", "starting_structure": "a calculated one from the Materials Project"}, "values": {"is_altermagnet": false, "largest_spin_moment_within_a_sphere_μB": 2.8}, "ground_state": {"method": "r²SCAN", "program": "dft", "energy_above_hull_meV_per_atom": 111, "magnetic_order": "antiferromagnetic"}, "notes_on_the_results": {"notes": ["In the calculated order, spins are opposed in all of the Fe1–Mn1 pairs at 2.37 Å and in all of the Fe2–Mn1 pairs at 2.39 Å. An element's sites are numbered as they come in the structure. The real crystal's pattern can be another.", "It isn't an altermagnet, since an inversion takes one spin's atoms to the other's, which makes the two spins' bands the same at every k-point. None of the orders that were searched is one."]}}